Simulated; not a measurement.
{"formula": "NiMn2Se5", "space_group": "Cmcm", "property": "Bader charges", "method": {"name": "r²SCAN+rVV10, with Bader's analysis of the density", "program": "our DFT code", "known_error": "In our tests on over 100 crystals, our DFT code's and VASP's mean charges of an element differed by 0.01 e in the median, and by about 0.3 e at most, in perchlorates, where our DFT code's match a calculation with all the electrons."}, "notes": ["A Bader charge is not an oxidation state: in a salt it's usually smaller, and in an alloy it also counts how the atoms share the space.", "Our own script averages the atoms' charges, and gives any maximum of the density on a bond between two like atoms of a non-metal or metalloid to those atoms.", "Electrons between the atoms, as in an electride, count as an atom's unless the density has a maximum there.", "The remaining notes are on the crystal's structure and ground state.", "Without a U, r²SCAN+rVV10 can turn an insulating sulfide or selenide with moments into a metal, as r²SCAN did GaV₄S₈ in our tests, though most such metals had no gap in HSE06 either.", "r²SCAN+rVV10 can give a metal moments that are too large, or that the real one lacks, and can choose the wrong order."], "caution": "The crystal's structure or ground state is in some doubt; see the notes after the results.", "values": {"mean_charges_e": {"Ni": 0.38, "Mn": 1.11, "Se": -0.52}, "mean_basin_volumes_Å3": {"Ni": 11.9, "Mn": 10.2, "Se": 26.8}}, "structure": {"cell": {"a": 3.517, "b": 12.246, "c": 15.463}, "sites": [["Ni", "4c", 0, 0.195, 0.25], ["Mn", "8f", 0, 0.2822, 0.5996], ["Se", "4c", 0, 0.8174, 0.25], ["Se", "8f", 0, 0.083, 0.1341], ["Se", "8f", 0, 0.3486, 0.0526]], "relaxed_in": "r²SCAN+rVV10", "starting_structure": "a calculated one from the Open Quantum Materials Database"}, "ground_state": {"method": "r²SCAN+rVV10", "program": "our DFT code", "energy_above_hull_meV_per_atom": 85, "magnetic_order": "antiferromagnetic", "kind_of_order_is_decided_in_this_method": false}, "notes_on_the_results": {"notes": ["The remaining notes are on the crystal's structure and ground state.", "The magnetic order is undecided, since the lowest states are too close to rank with confidence."]}, "run_times": {"this_property": ["Our DFT code, r²SCAN+rVV10 single point with Bader charges (32 atoms, 162 k-points, spin-polarised): 3.9 min on 16 vCPUs (Intel Xeon)."]}}